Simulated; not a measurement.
{"step": "CO* → C* + O*", "covered_by": "CO*, 6 in the cell, or 6.0 a nm²", "face": "Rh(111)", "about": "Part of a network of reactions for the thermal atomic layer deposition of Rh on itself. The slab was cut from the crystal at rev-vdW-DF2's lattice (a = 3.811 Å), and is 6.6 Å thick, with its lowest 50% of atoms held. In rev-vdW-DF2's tests of this slab with Cl, CO and an adatom, a finer k-mesh than the energies' moved an energy of adsorption by up to 0.01 eV (0.6%), a wider cell (where the site was the same) by 0.04 eV (2.1%), and more held layers by 0.06 eV (3.0%), where the percentages are of those energies' mean size. The clean slab has no moment in rev-vdW-DF2, but r²SCAN+rVV10 has a magnetic state that is 3 meV an atom lower, which isn't used.", "method": "Plane-wave PAW DFT in our DFT code. rev-vdW-DF2 made the structures and vibrations, from starts that learned potentials proposed, and r²SCAN+rVV10, optB88-vdW and RPBE are single points on those structures. optB88-vdW is close kin to rev-vdW-DF2, so their agreement shows little. RPBE has no dispersion, so it binds large fragments too weakly, to the slab and to each other. A star marks what is adsorbed. Energies are electronic, with no zero-point energy unless they say so. PET-MAD ran with D3 dispersion. The slab is Rh64, with its lowest 32 atoms held, in a cell of 1.01 nm² by 22.5 Å, with a dipole correction. Its k-mesh is 2×2 shifted for structures and 3×3 shifted for energies, which are extrapolated from a Gaussian smearing of 0.2 eV. Each energy had a search for lower electronic states. rev-vdW-DF2's also tested for a magnet, and the other methods have spin only where it found one. In a bond or a structure the slab's atoms are marked (s) and the layer's (l), and z is from the slab's highest atom under the layer alone. Atoms count as bonded within 1.22 times the sum of their covalent radii plus 0.1 Å, and hollows of different stacking aren't told apart. Wavenumbers are with the slab held still, so by the reduced mass the stretch of a bond to one of its atoms is too low, by up to about half where that atom is much the lighter. The layer is held still too, so the stretch of a heavy atom's bond to one of its light atoms can be several times too low. The layer's copies are spectators, and whatever the equation names is added to them. Every structure has that same count, which stay whole on the slab but are arranged anew, and its energy is taken against the layer alone, as its own search arranged it, which needn't be the lowest way. What is added can squeeze the spectators into the rest of a small cell, which can cost more than on a wide face at this coverage. Only a metal atom that is added, bare or in a complex, may bond to spectators, and not if one of its ligands is their like. Any other bond to one counts as another species, and so as another step. Whether such a layer would form, or last at a process's temperature, isn't tested here. Each reactant and product is at its lowest found, in a cell of its own with the whole layer.", "the_layer_alone_in_rev-vdW-DF2": {"copies_by_their_bonds": {"C to 3 Rh": 6}}, "search": "The learned potential PET-MAD began 18 scans and 40 guesses with the bonds half made, tried tops in 112 further arrangements of the spectators, and refined the lowest. DFT tried 3 of its lowest paths, and a lower one may exist. Moves between sites, of the spectators too, are taken to be faster than the step.", "known_errors": ["Against 15 barriers of small molecules on Ru, Rh, Ir and NiAl, derived from measurements (three are those of functionals that match molecular beams, one of them RPBE), the mean absolute error was 0.41 eV (46% of the mean size) in rev-vdW-DF2, 0.50 (55%) in r²SCAN+rVV10, 0.35 (39%) in optB88-vdW and 0.16 (18%) in RPBE. On average rev-vdW-DF2 put the 7 from the gas 0.56 eV (77%) too low, the 5 splittings on the surface 0.29 eV (31%) too low and the 3 recombinations 0.28 eV (22%) too high. In rev-vdW-DF2, 29 differences between them of over 0.2 eV (0.87 on average) were 58% off, and 86% had the right sign. So rev-vdW-DF2 missed our pass mark (0.2 eV and 25%, with differences under 50% off and 85% right in sign). RPBE met it. Trends between faces are barely tested. No measured case had a halogen, a precursor or a large ligand, or was on Mo or a silicide.", "That check is of clean faces. Among spectators only two values were checked, water's binding among O on Ru and CO's barrier to burning among O on Rh (with 0.44 of a layer, against the measured 0.5), and the mean absolute error was 0.18 eV (20% of the mean size) in rev-vdW-DF2, 0.33 (37%) in r²SCAN+rVV10, 0.18 (21%) in optB88-vdW and 0.27 (30%) in RPBE. These are too few for a pass.", "A lower arrangement may exist. A fragment that is no step's reactant has seldom had such a start.", "Of 161 random states and tops on covered faces, a search twice as long from another seed found one lower by over 0.1 eV for 29 (18%), by 1.12 eV at most, and only a higher one for 25. It found one for 1 of the 2 that had none.", "In 14 random cases with no spin in the narrower cells, VASP's r²SCAN+rVV10 gave the saddles' heights over their two ends within 0.008 eV of this program's on average (1.0% of their mean size), and 0.04 eV at worst."], "outcome": "The top is a saddle that was converged on DFT's forces, with a negative curvature along its mode. DFT relaxations from its two sides gave the structures before and after it. Those could stop at 0.05 eV/Å, so either may be a shelf and no true minimum.", "top_above_the_reactants_eV": {"covered": {"rev-vdW-DF2": 2.94, "r²SCAN+rVV10": 3.01, "optB88-vdW": 3.01, "RPBE": 3.23, "range": "0.29 eV, 10% of their mean size (0.07 eV without RPBE)"}, "clean": {"rev-vdW-DF2": 2.8, "r²SCAN+rVV10": 2.83, "optB88-vdW": 2.84, "RPBE": 3.04}}, "top_above_the_free_molecule_eV": {"covered": {"rev-vdW-DF2": 1.04, "r²SCAN+rVV10": 0.9, "optB88-vdW": 1.14, "RPBE": 1.86, "range": "0.96 eV, 78% of their mean size (0.24 eV without RPBE)", "signs": "agree"}, "clean": {"rev-vdW-DF2": 0.7, "r²SCAN+rVV10": 0.53, "optB88-vdW": 0.83, "RPBE": 1.46}}, "top_above_the_products_eV": {"covered": {"rev-vdW-DF2": 1.59, "r²SCAN+rVV10": 1.74, "optB88-vdW": 1.59, "RPBE": 1.57, "range": "0.17 eV, 10% of their mean size (0.15 eV without RPBE)"}, "clean": {"rev-vdW-DF2": 1.84, "r²SCAN+rVV10": 2.03, "optB88-vdW": 1.84, "RPBE": 1.8}}, "reaction_energy_eV": {"covered": {"rev-vdW-DF2": 1.35, "r²SCAN+rVV10": 1.26, "optB88-vdW": 1.42, "RPBE": 1.66, "range": "0.40 eV, 28% of their mean size (0.16 eV without RPBE)", "signs": "agree"}, "clean": {"rev-vdW-DF2": 0.96, "r²SCAN+rVV10": 0.79, "optB88-vdW": 1.0, "RPBE": 1.24}}, "rise_of_the_top_from_the_clean_face_eV": {"rev-vdW-DF2": 0.34, "r²SCAN+rVV10": 0.37, "optB88-vdW": 0.31, "RPBE": 0.4, "range": "0.09 eV, 25% of their mean size (0.06 eV without RPBE)", "signs": "agree"}, "rates": {"about": "By transition-state theory, at kT/h over the highest in free energy of the top and the two sides, with no tunnelling, diffusion or count of equivalent paths. Where two fragments meet, a constant is per site, and is to be multiplied by both coverages. The adsorbate's atoms vibrate harmonically on a rigid slab, with imaginary modes and those under 50 cm⁻¹ raised to that, which understates the entropy of what is loosely bound. They leave out the layer's own vibrations and the entropy of its arrangements.", "°C": [200, 300, 400], "forward": {"rev-vdW-DF2_zero_point_change_to_the_top_eV": -0.07, "rev-vdW-DF2_prefactor_over_the_top_at_300_°C_per_s": "6.3e+11", "log10_rate_constant_per_s": {"rev-vdW-DF2": [-18.8, -13.4, -9.7], "r²SCAN+rVV10": [-19.5, -14.0, -10.2], "optB88-vdW": [-19.5, -14.1, -10.2], "RPBE": [-21.8, -15.9, -11.8], "range": [3.0, 2.5, 2.1], "range_without_RPBE": [0.7, 0.7, 0.5]}}, "backward": {"rev-vdW-DF2_zero_point_change_to_the_top_eV": -0.04, "rev-vdW-DF2_prefactor_over_the_top_at_300_°C_per_s": "1.0e+13", "log10_rate_constant_per_s": {"rev-vdW-DF2": [-3.6, -0.7, 1.4], "r²SCAN+rVV10": [-5.2, -2.0, 0.2], "optB88-vdW": [-3.6, -0.7, 1.4], "RPBE": [-3.3, -0.5, 1.6], "range": [1.9, 1.5, 1.4], "range_without_RPBE": [1.6, 1.3, 1.2]}}, "from_the_gas": {"about": "Of an ideal gas that is trapped at every collision, and then either leaves or takes this step, on 15 sites a nm². It assumes a free way to where the path begins, which may be a ready hole in the layer, so the real chance may be orders of magnitude lower.", "collisions_per_site_and_s_at_10_Pa": [15000.0, 14000.0, 13000.0], "log10_chance_per_collision_if_the_way_in_is_free": {"rev-vdW-DF2": [-15.1, -13.1, -11.7], "r²SCAN+rVV10": [-13.6, -11.9, -10.6], "optB88-vdW": [-16.2, -14.0, -12.4], "RPBE": [-23.8, -20.3, -17.8], "range": [10.2, 8.4, 7.2], "range_without_RPBE": [2.6, 2.1, 1.8]}}}, "in_rev-vdW-DF2": {"apart": {"CO*": "C to 1 Rh", "C*": "C to 3 Rh", "O*": "O to 3 Rh"}, "along_the_path": {"before": {"eV_against_the_top_on_the_structures_mesh": -3.02, "parting_C1–O2_Å": 1.18, "bonded": "C to 3 Rh"}, "top": {"eV_against_the_top_on_the_structures_mesh": 0.0, "parting_C1–O2_Å": 1.92, "bonded": "C to 3 Rh; O to 2 Rh"}, "after": {"eV_against_the_top_on_the_structures_mesh": -1.22, "parting_C1–O2_Å": 2.95, "bonded": "C to 3 Rh; O to 3 Rh"}}, "at_the_top": {"bonds_to_the_slab_Å": {"C1–Rh(s)": [1.86, 1.95, 1.97], "O2–Rh(s)": [2.01, 2.02]}, "bader_charge_e": -0.81, "bader_charges_e": {"C1": -0.19, "O2": -0.62}, "work_function_eV": {"the_layer_alone": 6.9, "with_it": 7.0}, "wavenumbers_cm-1": "417i 284 358 442 505 594", "to_the_nearest_spectators_Å": ["O2–C(l) 3.00", "C1–C(l) 3.41", "O2–C(l) 3.46"], "structure_Å": "C1 0.00 0.00 0.97; O2 -1.85 0.15 1.47; Rh(s) 1.45 -0.93 0.06; Rh(s) 0.15 1.48 -0.14; Rh(s) -1.32 -0.99 -0.11; Rh(s) -2.55 1.40 0.07; C(l) -2.58 3.06 1.46; C(l) 2.87 -1.78 1.42; C(l) -5.30 -0.14 1.35"}}, "run_times": ["a search for a fragment's layers with the learned potential PET-MAD (104 atoms): 1,546 s on 16 vCPUs (AMD EPYC).", "anneals by molecular dynamics, and relaxations with a learned potential, and not DFT (76 atoms): 81 s on one shared H100.", "relaxations with a learned potential, and not DFT (76 atoms): 2 s on one shared H100.", "rev-vdW-DF2 relaxation of a slab in our DFT code, 4 runs (76 atoms): 43 to 188 s each on 16 vCPUs (AMD EPYC).", "rev-vdW-DF2 single point on a slab in our DFT code, with a search for lower electronic states, 4 runs (76 to 78 atoms): 33 to 343 s each on 16 vCPUs (AMD EPYC).", "a search for a fragment's poses with the learned potential PET-MAD (66 atoms): 106 s on 16 vCPUs (AMD EPYC).", "a search for a step's saddles with the learned potential PET-MAD, 2 runs (66 to 78 atoms): 380 to 2,134 s each on 16 vCPUs (AMD EPYC, Intel Xeon).", "a search for a fragment's poses among spectators with the learned potential PET-MAD (78 atoms): 159 s on 16 vCPUs (AMD EPYC).", "rev-vdW-DF2 search for a saddle and its ends in our DFT code, with the learned potential PET-MAD choosing the steps (78 atoms): 746 s on 16 vCPUs (AMD EPYC).", "r²SCAN+rVV10 single point on a slab in our DFT code, with a search for lower electronic states, 2 runs (76 to 78 atoms): 191 to 469 s each on 16 vCPUs (AMD EPYC, Intel Xeon).", "optB88-vdW single point on a slab in our DFT code, with a search for lower electronic states, 2 runs (76 to 78 atoms): 49 to 56 s each on 16 vCPUs (AMD EPYC).", "RPBE single point on a slab in our DFT code, with a search for lower electronic states, 2 runs (76 to 78 atoms): 38 to 45 s each on 16 vCPUs (AMD EPYC).", "rev-vdW-DF2 force constants of an adsorbate by finite differences in our DFT code (78 atoms): 344 s on 16 vCPUs (Intel Xeon)."]}